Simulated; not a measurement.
{"formula": "La3Al2MoO9", "space_group": "P-3m1", "property": "magnetic ordering temperature, exchange couplings and magnons", "method": {"name": "r²SCAN+U (U = 2.7 eV on Mo) fit to collinear orders' energies, with a classical Monte Carlo", "program": "The DFT code and UppASD 6.0.2", "known_error": "On oxides and fluorides with a U it was mostly too low, and came within a quarter of the measured ordering temperature for 7 of 9 in our first test but only 1 of 11 in a second, where it gave 0.1 to 2 times the measured one, and it was far too high for a ferromagnetic iodide."}, "notes": ["These values belong to the calculated collinear order, which may well not be the real one, and another order would have others.", "The couplings are from the energies of collinear orders, with the relaxed crystal held. 6 runs were made, in cells of up to 30 atoms. The k-meshes have 32 to 36 points.", "They are fitted to E = −Σ J e·e over pairs of unit vectors, so a positive J favours parallel spins. There are 3 couplings, out to 8.7 Å, which take in those of longer bonds. They have as many terms as there are energies, so nothing tests the fit.", "The model leaves out anisotropy, which can hold a collinear order against a small gain.", "The Curie–Weiss temperature is much rougher than an ordering temperature, and can have the wrong sign where couplings compete.", "A coupling's neighbours are the number of such pairs that an atom of its first site has, on average.", "With the same couplings, quantum spins S would have mean-field and Curie–Weiss temperatures (S + 1)/S times as large as these classical ones.", "With a U the couplings and magnons may still be too strong. Classical spins order too low, which can hide that in the temperature.", "The remaining notes are on the crystal's structure and ground state.", "The gap in r²SCAN+U may be too narrow, but a U on Mo or W can also open a gap in a crystal that is really a metal.", "r²SCAN+U can choose the wrong magnetic order, or give one to a crystal that really has none."], "caution": "Some of these results are doubtful; see the notes after them.", "structure": {"cell": {"a": 5.455, "c": 6.795}, "sites": [["La", "1a", 0, 0, 0], ["La", "2d", "1/3", "2/3", 0.3219], ["Al", "2d", "1/3", "2/3", 0.8408], ["Mo", "1b", 0, 0, 0.5], ["O", "3e", 0.5, 0, 0], ["O", "6i", 0.1729, 0.8271, 0.683]], "relaxed_in": "r²SCAN+U (U = 2.7 eV on Mo)", "starting_structure": "a calculated one from the Alexandria database"}, "values": {"neel_temperature_K": null, "mean_field_temperature_K": null, "curie_weiss_temperature_K": -82, "model_keeps_the_order": false, "magnon_bandwidth_meV": null, "mean_spins_with_what_they_induce_μB": {"Mo": 3.0}, "chief_couplings": [{"pair": "Mo–Mo", "distance_Å": 5.45, "neighbours": 6, "spins": "67% opposed", "J_meV": -3.22}, {"pair": "Mo–Mo", "distance_Å": 6.8, "neighbours": 2, "spins": "opposed", "J_meV": -0.39}, {"pair": "Mo–Mo", "distance_Å": 8.71, "neighbours": 12, "spins": "33% opposed", "J_meV": -0.1}]}, "ground_state": {"method": "r²SCAN+U", "program": "dft", "energy_above_hull_meV_per_atom": 73, "magnetic_order": "antiferromagnetic"}, "notes_on_the_results": {"notes": ["All of one atom's couplings add up to: Mo +6.81 meV. In such a sum each counts as positive where it favours this order. In the model, parallel spins lie 14 meV per spin above this order, with the structure held.", "Cooled in UppASD, the model ends in a spiral or canted state, 1.5 meV per spin below this order. That gain is 30.7% of the cooled state's energy. In that state the Mo–Mo pairs at 5.45 Å that are parallel in this order have a mean cosine of −0.50, and the Mo–Mo pairs at 5.45 Å that are opposed in this order have a mean cosine of −0.50.", "In a classical Monte Carlo (UppASD) the cooled state orders at 14 K, against 38 K in mean field. Since that state isn't the collinear order that was calculated, neither of its temperatures is given as a value. In one direction its order has next to no stiffness, since its layers or chains are hardly coupled or since couplings cancel, and a lone layer or chain of such spins never quite orders. So the Monte Carlo's figure is only an estimate: the temperature at which the order spreads across the finite sample that was simulated, or across one of its layers. Whether and where the real crystal orders would depend on its anisotropy and on quantum fluctuations, which are left out.", "The remaining notes are on the crystal's structure and ground state.", "A non-collinear magnetic order, of which none was calculated, is likely to be lower."]}, "run_times": {"this_property": ["r²SCAN+U single point, 4 runs (30 atoms, spin-polarised): from 10 s to 13 s (both of those: 32 k-points) on 16 vCPUs (AMD EPYC), summing to 46 s.", "r²SCAN+U single point, 2 runs (30 atoms, 36 k-points, spin-polarised): 18 to 19 s each on 4 vCPUs (AMD EPYC).", "UppASD, classical Heisenberg Monte Carlo temperature scan with the model's ground state (2 spins and 20 couplings per cell, supercells of some thousands of spins): 28 s on 16 vCPUs (AMD EPYC).", "Together these used 22 vCPU-minutes."]}}